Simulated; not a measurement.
{"formula": "Ba2Co(AsO4)2", "space_group": "P-1", "property": "altermagnetism and spin splitting", "method": {"name": "r²SCAN+U (U = 2.3 eV on Co)", "program": "dft", "known_error": "Its classing of a given order agreed with a second analysis for all 137 antiferromagnets in our tests, so it is as sure as the calculated order and structure."}, "notes": ["In the calculated order, spins are opposed in all of the Co–Co pairs at 4.86 Å and in none at 5.60 Å. The real crystal's pattern can be another.", "The remaining notes are on the crystal's structure and ground state.", "In our tests on oxides, the gap in r²SCAN with a U missed measured ones by 0.5 eV on average, and was about as often too wide as too narrow.", "r²SCAN+U can choose the wrong magnetic order, or give one to a crystal that really has none."], "caution": "The crystal's structure or ground state is in some doubt; see the notes after the results.", "values": {"is_altermagnet": false, "largest_spin_moment_within_a_sphere_μB": 2.59}, "structure": {"cell": {"a": 4.861, "b": 5.601, "c": 7.959, "alpha": 92.07, "beta": 85.92, "gamma": 82.98}, "sites": [["Ba", "2i", 0.2026, 0.3933, 0.7264], ["Co", "1a", 0, 0, 0], ["As", "2i", 0.3593, 0.1503, 0.2229], ["O", "2i", 0.2038, 0.2891, 0.0597], ["O", "2i", 0.2548, 0.8726, 0.2163], ["O", "2i", 0.2625, 0.3307, 0.3955], ["O", "2i", 0.2888, 0.8769, 0.8018]], "relaxed_in": "r²SCAN+U (U = 2.3 eV on Co)", "starting_structure": "a calculated one from the Open Quantum Materials Database"}, "ground_state": {"method": "r²SCAN+U", "program": "dft", "energy_above_hull_meV_per_atom": 37, "magnetic_order": "antiferromagnetic"}, "notes_on_the_results": {"notes": ["It isn't an altermagnet, since a translation takes one spin's atoms to the other's, which makes the two spins' bands the same at every k-point. None of the orders that were searched is one.", "The remaining notes are on the crystal's structure and ground state.", "The crystal's relaxation moved far from the starting structure."]}}